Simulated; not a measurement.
{"material": "amorphous SiO₂/largely crystalline HfO₂ with an oxide layer of Lu", "family": "dipole layers between amorphous silica and largely crystalline hafnia", "design": {"dopant": "Lu", "codopant": null, "share": 50}, "added_cations_1e14_per_cm2": {"Lu": 7.26}, "method": "Learned potentials made this structure. NEP89 quenched the two films, and PET-MAD relaxed them, and then, with every mass set to 25 u, melted the middle of the stack at 5000 K, held it at 3200 K for 4.5 ps, cooled it to 1400 K in 9 ps and then to 100 K, and relaxed it. r²SCAN at 500 eV (PAW, Γ point, dipole correction) then relaxed it for up to 12 steps, towards 0.12 eV/Å. Atoms tagged 0 stayed where the potentials put them, and those tagged 2 moved as one body. The undoped stacks' and crystalline oxides' values were calculated beforehand in the DFT code, with the same PAW files. A threshold shift is the vacuum step of a blank, which is the same stack with a layer of HfO₂, less this stack's.", "check_against_measurements": "This method missed its check: for six elements, differences between mean shifts were 0.32 V off, where 0.25 was allowed and predicting no change gives 0.44. That supports a large change's direction, and not its size. The other quantities are unchecked. No measured shift was compared for Lu.", "limits": "There is no silicon channel, gate metal or fixed charge, and the layer was put at the interface by hand. The potentials have no explicit long-range electrostatics. PET-MAD's energies favour large dipoles more than r²SCAN's do, so it probably exaggerates differences between layers. The slab's free faces can set its gap. The melt's height is fixed by an assumed volume for each oxide, which the added thickness mostly repeats.", "note": "This is one small glass. Its step scatters from glass to glass by 0.6 to 1.2 V, depending on the layer, so only the mean of many is a prediction. A state's shares are as the DFT code divides it among the atoms, and another division would give other shares.", "zero_of_the_shifts": "The blank only adds HfO₂ to HfO₂, which should shift nothing, yet its vacuum step lies 0.26 ± 0.05 V from that of the stack with no layer, for an unknown cause. So the zero of these shifts is unsure by about that much, and those from the blank were mostly more negative than the measured ones. This layer's mean shift is negative from the blank and positive from the stack with no layer, so the calculation doesn't show which way it moves a threshold.", "threshold_shift_of_all_cells_V": {"mean": -0.252, "standard_error": 0.076, "cells": 128, "mean_from_the_stack_with_no_layer": 0.013}, "r2SCAN": {"vacuum_step_hafnia_less_silica_eV": -0.539, "slab_gap_eV": 4.489, "highest_filled_state_shares": {"O": 0.95, "Si": 0.0, "Hf": 0.05, "Lu": 0.0}, "lowest_empty_state_shares": {"O": 0.66, "Si": 0.11, "Hf": 0.12, "Lu": 0.11}, "threshold_shift_V": -0.884, "largest_force_left_eV_per_angstrom": 0.239, "dopants": {"Lu": {"effective_coordination_number": 5.24, "oxygen_bond_angstrom": 2.198, "share_of_its_oxygens_on_Si": 0.62, "share_of_its_oxygens_on_Hf": 0.47}}, "Si_O_Si_bridges": 40, "oxygens_on_one_Si": 16, "O_O_bonds": 0}, "structure_from_the_learned_potentials": {"cell_angstrom": [10.5, 10.5, 29.0], "elements": "O O Si O O O O O O Si Si O Si Si Si O O O Si O O O Si O O O Si Si O O Si O O O Si O Si O O Si O O O O O Si O Si O Si Si O O Si Si Si O O O O O Si O O O O Si Si O O O O Hf Hf O Hf O O Hf O Hf O O Hf Hf O Hf O Hf O O O O O O Hf O O O O O Hf O Hf O O Hf Hf O O Hf O O O O O O O O O Hf O O O O Hf O O Hf Hf Hf O O Hf O Hf Hf O O O O O Hf O O O Lu O O Lu Lu O O O O O Lu Lu O Lu Lu O O Lu", "tags": "10000100011111010100010000011110100100011101110110011100100100010010101011121212111122212122221111112211112121212221212212112212111122222222112211111111111111111111", "positions_angstrom": [[5.171, 4.407, 10.176], [2.27, 1.735, 8.417], [4.449, 5.534, 6.22], [8.019, 7.15, 5.227], [8.524, 3.012, 6.451], [1.687, 6.989, 10.871], [5.318, 6.712, 5.479], [0.569, 9.319, 8.667], [6.514, 10.289, 7.717], [2.68, 0.693, 9.657], [1.42, 7.594, 12.38], [5.874, 8.436, 9.707], [0.28, 0.978, 11.611], [3.262, 9.359, 14.106], [6.81, 8.898, 8.535], [8.288, 3.552, 10.905], [5.598, 1.404, 5.854], [8.307, 9.182, 9.217], [6.651, 0.181, 6.119], [6.735, 7.722, 7.425], [9.37, 0.597, 7.871], [3.656, 0.309, 13.369], [8.494, 4.187, 7.564], [1.124, 5.967, 8.342], [9.398, 8.479, 6.918], [2.342, 7.92, 7.196], [1.857, 1.486, 6.829], [9.697, 3.615, 10.224], [3.83, 1.096, 10.705], [0.043, 5.581, 15.746], [4.594, 7.573, 16.136], [7.057, 4.287, 8.264], [0.958, 6.261, 13.301], [2.818, 5.676, 6.126], [5.484, 4.293, 8.609], [8.93, 7.051, 14.109], [4.62, 2.615, 6.352], [8.17, 0.663, 5.682], [8.886, 5.684, 7.148], [5.572, 8.055, 11.248], [2.726, 8.262, 13.026], [6.986, 7.843, 12.039], [1.88, 10.378, 6.597], [3.183, 4.57, 11.993], [0.196, 2.537, 11.032], [0.565, 6.336, 9.859], [4.791, 5.529, 7.815], [10.066, 5.953, 14.226], [4.944, 9.416, 11.82], [1.972, 9.331, 7.831], [1.638, 6.504, 6.876], [4.574, 8.57, 14.798], [0.646, 1.136, 13.189], [4.658, 5.098, 11.608], [9.27, 1.555, 6.547], [6.573, 7.714, 5.805], [4.667, 6.74, 11.356], [0.367, 1.914, 6.27], [4.869, 4.063, 5.62], [5.873, 1.447, 12.273], [4.868, 2.918, 7.954], [9.285, 6.987, 6.266], [3.149, 9.836, 8.823], [4.544, 8.294, 17.626], [9.59, 3.572, 8.592], [6.321, 9.27, 5.332], [4.631, 0.505, 12.032], [9.541, 9.507, 8.174], [1.396, 0.354, 10.628], [3.066, 2.214, 6.032], [0.22, 4.875, 10.576], [0.346, 6.641, 5.874], [5.012, 4.333, 19.643], [8.473, 4.286, 19.589], [10.238, 0.406, 20.003], [3.201, 0.685, 22.236], [6.692, 0.412, 20.132], [8.451, 9.777, 21.757], [4.943, 9.55, 19.605], [6.7, 7.372, 23.77], [10.13, 1.626, 18.226], [6.826, 3.106, 19.97], [10.213, 3.071, 19.738], [6.766, 1.706, 18.542], [10.201, 5.933, 22.247], [3.197, 4.559, 23.721], [8.454, 3.268, 23.343], [1.51, 0.637, 18.064], [4.952, 8.52, 23.341], [3.248, 8.408, 19.865], [1.452, 7.049, 21.955], [4.95, 1.803, 21.95], [4.952, 7.051, 21.952], [3.199, 9.809, 23.704], [6.137, 7.037, 16.016], [8.453, 9.476, 19.591], [3.028, 3.178, 19.481], [3.235, 0.432, 20.041], [8.369, 2.901, 17.81], [8.634, 8.153, 17.994], [10.2, 7.371, 23.77], [3.201, 5.932, 22.247], [3.053, 2.482, 16.448], [1.368, 4.283, 19.703], [1.505, 5.575, 18.142], [3.35, 6.515, 16.247], [6.7, 5.935, 22.244], [3.456, 1.669, 18.212], [10.205, 2.118, 23.764], [1.335, 3.418, 14.559], [8.451, 8.523, 23.342], [3.132, 5.642, 20.155], [8.456, 4.527, 21.764], [1.455, 1.803, 21.945], [1.447, 9.774, 21.757], [6.76, 5.598, 20.069], [6.703, 9.815, 23.713], [1.408, 8.141, 18.113], [4.956, 9.776, 21.758], [10.206, 4.561, 23.721], [1.463, 9.62, 19.585], [3.201, 2.115, 23.77], [8.602, 5.592, 18.078], [10.213, 8.384, 19.949], [4.947, 4.525, 21.764], [4.95, 3.268, 23.345], [4.87, 5.748, 18.292], [6.702, 4.562, 23.715], [3.119, 6.916, 18.475], [9.162, 0.635, 14.027], [10.204, 6.991, 18.46], [10.214, 5.67, 20.099], [8.45, 7.052, 21.953], [10.203, 0.684, 22.237], [6.701, 2.121, 23.766], [1.451, 8.518, 23.342], [6.701, 0.686, 22.238], [3.204, 7.369, 23.773], [10.2, 9.813, 23.712], [8.452, 1.802, 21.95], [7.913, 9.712, 14.222], [10.082, 1.217, 15.779], [1.454, 3.267, 23.343], [1.451, 4.523, 21.762], [0.204, 8.61, 12.43], [8.222, 2.318, 14.152], [7.061, 7.868, 14.237], [0.589, 3.204, 17.26], [5.158, 2.93, 18.144], [9.609, 3.458, 15.615], [1.708, 1.327, 15.259], [2.25, 9.793, 15.238], [8.411, 0.41, 18.158], [6.62, 8.43, 19.613], [9.306, 0.291, 11.735], [9.611, 4.525, 13.596], [1.253, 4.1, 12.558], [6.819, 6.845, 18.174], [9.728, 7.188, 9.981], [2.06, 4.522, 16.241], [8.941, 8.566, 11.385], [5.777, 4.744, 12.708], [5.094, 0.416, 18.09], [7.057, 3.136, 12.51]]}, "structure_after_r2SCAN": {"cell_angstrom": [10.5, 10.5, 29.0], "elements": "O O Si O O O O O O Si Si O Si Si Si O O O Si O O O Si O O O Si Si O O Si O O O Si O Si O O Si O O O O O Si O Si O Si Si O O Si Si Si O O O O O Si O O O O Si Si O O O O Hf Hf O Hf O O Hf O Hf O O Hf Hf O Hf O Hf O O O O O O Hf O O O O O Hf O Hf O O Hf Hf O O Hf O O O O O O O O O Hf O O O O Hf O O Hf Hf Hf O O Hf O Hf Hf O O O O O Hf O O O Lu O O Lu Lu O O O O O Lu Lu O Lu Lu O O Lu", "tags": "10000100011111010100010000011110100100011101110110011100100100010010101011121212111122212122221111112211112121212221212212112212111122222222112211111111111111111111", "positions_angstrom": [[5.2, 4.426, 10.178], [2.27, 1.735, 8.417], [4.449, 5.534, 6.22], [8.019, 7.15, 5.227], [8.524, 3.012, 6.451], [1.842, 7.004, 10.7], [5.318, 6.712, 5.479], [0.569, 9.319, 8.667], [6.514, 10.289, 7.717], [2.741, 0.712, 9.628], [1.646, 7.659, 12.19], [5.796, 8.438, 9.631], [0.332, 1.001, 11.522], [3.495, 9.276, 13.917], [6.81, 8.898, 8.535], [8.327, 3.693, 10.939], [5.598, 1.404, 5.854], [8.309, 9.16, 9.216], [6.651, 0.181, 6.119], [6.735, 7.722, 7.425], [9.37, 0.597, 7.871], [3.73, 0.318, 13.277], [8.494, 4.187, 7.564], [1.124, 5.967, 8.342], [9.398, 8.479, 6.918], [2.342, 7.92, 7.196], [1.857, 1.486, 6.829], [9.716, 3.664, 10.211], [3.919, 1.14, 10.638], [0.085, 6.082, 15.597], [4.913, 7.324, 15.686], [7.057, 4.287, 8.264], [1.122, 6.368, 13.116], [2.818, 5.676, 6.126], [5.484, 4.293, 8.609], [9.176, 7.344, 13.552], [4.62, 2.615, 6.352], [8.17, 0.663, 5.682], [8.886, 5.684, 7.148], [5.636, 8.102, 11.194], [3.016, 8.208, 12.804], [7.08, 7.944, 11.919], [1.88, 10.378, 6.597], [3.21, 4.624, 11.951], [0.194, 2.544, 10.935], [0.625, 6.345, 9.838], [4.791, 5.529, 7.815], [10.218, 6.219, 14.032], [5.092, 9.507, 11.76], [1.972, 9.331, 7.831], [1.638, 6.504, 6.876], [4.88, 8.529, 14.522], [0.763, 1.254, 13.06], [4.693, 5.136, 11.595], [9.27, 1.555, 6.547], [6.573, 7.714, 5.805], [4.768, 6.77, 11.348], [0.367, 1.914, 6.27], [4.869, 4.063, 5.62], [5.945, 1.534, 12.266], [4.868, 2.918, 7.954], [9.285, 6.987, 6.266], [3.149, 9.836, 8.823], [4.939, 7.952, 17.204], [9.59, 3.572, 8.592], [6.321, 9.27, 5.332], [4.727, 0.577, 11.962], [9.541, 9.507, 8.174], [1.467, 0.388, 10.581], [3.066, 2.214, 6.032], [0.273, 4.896, 10.557], [0.346, 6.641, 5.874], [5.334, 3.957, 19.071], [8.801, 3.91, 19.06], [10.605, 0.026, 19.466], [3.56, 0.303, 21.652], [7.028, 0.026, 19.559], [8.81, 9.395, 21.173], [5.316, 9.183, 19.052], [7.058, 6.99, 23.186], [10.477, 1.294, 17.802], [7.155, 2.72, 19.435], [10.494, 2.688, 19.366], [7.12, 1.327, 18.001], [10.559, 5.551, 21.663], [3.556, 4.177, 23.137], [8.813, 2.886, 22.76], [1.864, 0.376, 17.524], [5.311, 8.138, 22.757], [3.588, 8.069, 19.388], [1.811, 6.667, 21.371], [5.308, 1.422, 21.366], [5.31, 6.669, 21.368], [3.558, 9.427, 23.12], [6.433, 6.759, 15.504], [8.806, 9.071, 19.024], [3.393, 2.858, 18.9], [3.611, 0.083, 19.459], [8.742, 2.552, 17.362], [8.925, 7.754, 17.399], [10.558, 6.989, 23.186], [3.56, 5.55, 21.663], [3.475, 2.164, 15.925], [1.642, 3.908, 19.066], [1.932, 5.304, 17.57], [3.687, 6.288, 15.692], [7.059, 5.553, 21.66], [3.832, 1.302, 17.707], [10.564, 1.736, 23.18], [1.49, 3.49, 14.483], [8.81, 8.141, 22.758], [3.512, 5.28, 19.59], [8.815, 4.145, 21.18], [1.814, 1.421, 21.361], [1.805, 9.393, 21.173], [7.116, 5.229, 19.463], [7.062, 9.433, 23.129], [1.819, 7.836, 17.542], [5.315, 9.394, 21.174], [10.564, 4.179, 23.137], [1.811, 9.265, 19.017], [3.56, 1.733, 23.186], [8.944, 5.09, 17.363], [10.577, 8.04, 19.277], [5.305, 4.143, 21.181], [5.309, 2.886, 22.761], [5.172, 5.332, 17.662], [7.06, 4.18, 23.131], [3.475, 6.604, 18.016], [9.271, 0.81, 13.972], [10.584, 6.653, 17.712], [10.545, 5.324, 19.425], [8.808, 6.67, 21.369], [10.562, 0.302, 21.653], [7.06, 1.739, 23.182], [1.81, 8.137, 22.758], [7.06, 0.304, 21.654], [3.562, 6.987, 23.189], [10.559, 9.431, 23.128], [8.811, 1.421, 21.366], [8.006, 9.937, 14.316], [10.359, 1.169, 15.596], [1.812, 2.886, 22.759], [1.81, 4.142, 21.178], [0.54, 8.785, 12.209], [8.393, 2.514, 14.176], [7.265, 8.076, 14.057], [1.031, 3.069, 17.105], [5.526, 2.562, 17.584], [9.854, 3.7, 15.655], [1.929, 1.127, 14.947], [2.456, 9.585, 15.058], [8.778, 0.047, 17.649], [6.978, 8.035, 19.073], [9.368, 0.313, 11.726], [9.761, 4.726, 13.594], [1.279, 4.14, 12.499], [7.165, 6.45, 17.626], [9.792, 7.187, 9.982], [2.792, 4.181, 15.909], [9.139, 8.538, 11.427], [5.756, 4.762, 12.743], [5.46, 0.052, 17.524], [7.119, 3.235, 12.558]]}, "run_times": ["melt and quench of 2 cells with the learned potential PET-MAD, 64 runs (164 atoms): 2,737 to 4,659 s each on 4 vCPUs (AMD EPYC, Intel Xeon).", "r²SCAN relaxation, 128 runs (164 atoms): 130 to 1,307 s each on 16 vCPUs (AMD EPYC, Intel Xeon).", "HSE06 single point, 4 runs (164 atoms): 473 to 563 s each on 16 vCPUs (AMD EPYC)."]}